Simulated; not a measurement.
{"formula": "LiTaSiO5", "space_group": "C2/c", "property": "dielectric response", "method": {"name": "r²SCAN perturbation theory, at 0 K", "program": "dft"}, "notes": ["The indices and the reflectance, at normal incidence, hold well below the gap and above the vibrations, and the polarisability is by Clausius and Mossotti's relation. A single permittivity is a mean over directions, and the single index and the reflectance follow from the mean electronic permittivity. The principal indices are listed lowest first, and the birefringence is their spread.", "Tensors have x along a and y in the plane of a and b, and a Born tensor is that of the atom at its site's listed position, with a row for each direction of the field. An element's sites are numbered in the structure's order.", "The listed frequencies are harmonic, at Γ and transverse, with each degenerate set given once, and a negative one is imaginary. Stability away from Γ wasn't calculated.", "The values leave out spin–orbit coupling.", "The remaining notes are on the crystal's structure and ground state.", "In a wide-gap oxide of Ti, V, Nb, Ta, Mo or W, the gap in r²SCAN is typically 0 to 15% below the measured edge of absorption, by our tests."], "caution": "Some of these results are doubtful; see the notes after them.", "structure": {"cell": {"a": 7.423, "b": 7.949, "c": 7.421, "beta": 119.16}, "sites": [["Li", "4e", 0, 0.3166, 0.25], ["Ta", "4a", 0, 0, 0], ["Si", "4e", 0, 0.6422, 0.25], ["O", "4e", 0, 0.0761, 0.25], ["O", "8f", 0.0137, 0.2391, 0.5786], ["O", "8f", 0.1933, 0.488, 0.8542]], "relaxed_in": "r²SCAN", "starting_structure": "a calculated one from the Materials Cloud three-dimensional crystals database, as copied in the data set Massive Atomic Diversity"}, "values": {"static_permittivity": null, "electronic_permittivity": 3.48, "ionic_permittivity": null, "refractive_index": 1.87, "principal_refractive_indices": [1.812, 1.824, 1.957], "birefringence": 0.145, "reflectance_below_the_gap": 0.091, "electronic_polarisability_Å3_per_formula_unit": 10.3, "static_permittivity_tensor": null, "electronic_permittivity_tensor": [[3.44, 0, -0.21], [0, 3.28, 0], [-0.21, 0, 3.72]], "born_charges_e": [{"site": "Li", "mean": 1.13, "tensor": [[1.07, 0, 0.03], [0, 1.29, 0], [0.03, 0, 1.02]]}, {"site": "Ta", "mean": 6.77, "tensor": [[6.69, -0.01, -1.01], [1.06, 5.68, 0.13], [-0.87, 0.17, 7.93]]}, {"site": "Si", "mean": 3.93, "tensor": [[3.99, 0, 0.5], [0, 4.2, 0], [0.3, 0, 3.59]]}, {"site": "O1", "mean": -2.8, "tensor": [[-2.24, 0, 2.09], [0, -1.32, 0], [2.08, 0, -4.83]]}, {"site": "O2", "mean": -2.2, "tensor": [[-1.48, 0.55, 0.37], [0.44, -3.17, -0.77], [0.38, -1.04, -1.95]]}, {"site": "O3", "mean": -2.32, "tensor": [[-3.28, -0.49, -1.18], [-0.73, -1.76, -0.39], [-1.15, -0.31, -1.91]]}], "infrared_active_frequencies_cm-1": [-162, 94, 135, 139, 201, 212, 239, 263, 274, 293, 315, 352, 363, 411, 432, 486, 534, 550, 578, 625, 867, 891, 905, 952], "permittivity_that_each_adds": null, "other_optical_frequencies_cm-1": [-131, 64, 166, 171, 245, 307, 308, 365, 368, 377, 428, 487, 505, 554, 605, 624, 778, 900, 936, 1003, 1058], "highest_polar_longitudinal_frequency_cm-1": 1075}, "ground_state": {"method": "r²SCAN", "program": "dft", "energy_above_hull_meV_per_atom": 6, "magnetic_order": "none"}, "notes_on_the_results": {"notes": ["The static permittivity is too unsure to count as a result. A vibration at Γ is imaginary, at 162i cm⁻¹, so in r²SCAN the crystal would distort, unless zero-point motion or heat holds it. The ions' response holds only at a minimum. Moving the atoms along the vibration at 162i cm⁻¹ would lower the space group to Cc. From the electrons and the real vibrations alone, the static permittivity would be 9.21 along b, and from 13.4 to 34.2 in the plane of a and c, with a mean of 18.9. That leaves out a polar vibration that came out imaginary or at zero, so a real crystal's value may be far higher for a field along that vibration's dipole.", "The lowest optical vibration's kinetic energy is 74% Li and 16% O, and the highest one's 79% O and 21% Si.", "By site, the lowest vibration's kinetic energy is 74% Li and 15% O2.", "The structure's symmetry forbids piezoelectricity.", "The remaining notes are on the crystal's structure and ground state.", "The crystal lies 6 meV per atom above another structure of this formula, a measured one (COD 1534486) in space group P2_1/c."], "on_the_method": {"known_error": "In our tests against measurements, in r²SCAN, electronic permittivities under 5, in transition metals' compounds, were typically 10% off (4 crystals)."}}, "run_times": {"this_property": ["r²SCAN DFPT Γ-point phonons, permittivity and Born charges with their ground state (16 atoms, 45 k-points, further k-points of its own for the field's response): 38 s on 16 vCPUs (Intel Xeon)."]}}